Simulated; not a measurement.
{"formula": "BaBi2S4", "space_group": "Cmcm", "property": "Bader charges", "method": {"name": "r²SCAN+rVV10, with Bader's analysis of the density", "program": "our DFT code", "known_error": "In our tests on over 100 crystals, our DFT code's and VASP's mean charges of an element differed by 0.01 e in the median, and by about 0.3 e at most, in perchlorates, where our DFT code's match a calculation with all the electrons."}, "notes": ["Sites are numbered by element in the order of the structure's list, and are given only where an element's atoms differ by 0.05 e or more.", "A Bader charge is not an oxidation state: in a salt it's usually smaller, and in an alloy it also counts how the atoms share the space.", "Our own script averages the atoms' charges, and gives any maximum of the density on a bond between two like atoms of a non-metal or metalloid to those atoms.", "The values leave out spin–orbit coupling.", "The remaining notes are on the crystal's structure and ground state.", "The ground state's two gaps alone don't show whether spin–orbit coupling has inverted the bands.", "Without spin–orbit coupling, the gap in r²SCAN+rVV10 of a compound of Pb, Bi or Po can be far wider than the real one, as it is in PbTe and Bi₂Te₃.", "With spin–orbit coupling a gap in r²SCAN+rVV10 is usually too narrow, unless the bands are inverted, so it needn't be nearer the real one than the gap without."], "caution": "The crystal's structure or ground state is in some doubt; see the notes after the results.", "structure": {"cell": {"a": 4.101, "b": 13.447, "c": 13.808}, "sites": [["Ba", "4c", 0, 0.112, 0.25], ["Bi", "8f", 0, 0.3659, 0.0696], ["S", "4a", 0, 0, 0], ["S", "4c", 0, 0.4428, 0.25], ["S", "8f", 0, 0.2674, 0.6142]], "relaxed_in": "r²SCAN+rVV10", "starting_structure": "a calculated one from the Alexandria database"}, "values": {"mean_charges_e": {"Ba": 1.49, "Bi": 1.39, "S": -1.07}, "charges_of_unlike_sites_e": {"S1": -1.07, "S2": -1.11, "S3": -1.05}, "mean_basin_volumes_Å3": {"Ba": 26.5, "Bi": 21.9, "S": 30.0}}, "ground_state": {"method": "r²SCAN+rVV10", "program": "our DFT code", "energy_above_hull_meV_per_atom": 32, "magnetic_order": "none"}, "notes_on_the_results": {"notes": ["The remaining notes are on the crystal's structure and ground state.", "The crystal lies 32 meV per atom above another structure of this formula, one from the Materials Project in space group P-6."]}, "run_times": {"this_property": ["Our DFT code, r²SCAN+rVV10 single point with Bader charges (14 atoms, 96 k-points): 29 s on 4 vCPUs (AMD EPYC)."]}}